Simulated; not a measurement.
{"formula": "Ni2SbAs3", "space_group": "Pm", "property": "band gap", "method": {"name": "HSE06, without phonons or spin–orbit coupling, but for the values that name the coupling", "program": "dft", "known_error": "In our tests HSE06 closed several narrow gaps, of up to 0.3 eV, and an optical one of 0.75 eV. A zero can also be false where the real crystal has a lower symmetry."}, "values": {"band_gap_eV": 0.0, "band_gap_with_spin_orbit_eV": 0.0}, "structure": {"cell": {"a": 4.84, "b": 3.654, "c": 5.921, "beta": 91.34}, "sites": [["Ni", "1a", 0, 0, 0], ["Ni", "1b", 0.4759, 0.5, 0.5178], ["Sb", "1a", 0.7839, 0, 0.376], ["As", "1a", 0.2131, 0, 0.6531], ["As", "1b", 0.2887, 0.5, 0.1358], ["As", "1b", 0.7002, 0.5, 0.881]], "relaxed_in": "r²SCAN", "starting_structure": "a calculated one from the Open Quantum Materials Database"}, "ground_state": {"method": "r²SCAN", "program": "dft", "energy_above_hull_meV_per_atom": 23, "band_gap_eV": 0.0, "band_gap_with_spin_orbit_eV": 0.0, "magnetic_order": "none"}, "notes_on_the_results": {"notes": ["When HSE06 is made self-consistent with spin–orbit coupling, there is still no gap."]}, "run_times": {"this_property": ["HSE06 single point with band energies (6 atoms, 168 k-points, bands at 5 k-points): 25 s on 16 vCPUs (AMD EPYC).", "r²SCAN+SOC single point with band energies (6 atoms, 240 k-points, with a search for the band edges over many further k-points): 17 s on 16 vCPUs (AMD EPYC).", "HSE06+SOC single point with band energies (6 atoms, 168 k-points, bands at 3 k-points): 3.9 min on 16 vCPUs (AMD EPYC).", "Together these used 74 vCPU-minutes."]}}